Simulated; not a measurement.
{"formula": "AgZnRuF6", "space_group": "P-31c", "property": "a calculation that gave no result", "of": {"calculation": "harmonic phonons", "settings": {"functional": "r2SCAN", "listed": true}}, "method": {"name": "harmonic phonons, for the crystal as relaxed in r²SCAN", "program": "dft"}, "notes": ["The remaining notes are on the crystal's structure and ground state.", "r²SCAN can choose the wrong magnetic order, or give one to a crystal that really has none."], "caution": "Some of these results are doubtful; see the notes after them.", "structure": {"cell": {"a": 5.374, "c": 10.236}, "sites": [["Ag", "2b", 0, 0, 0], ["Zn", "2c", "1/3", "2/3", 0.25], ["Ru", "2d", "2/3", "1/3", 0.25], ["F", "12i", 0.0048, 0.3593, 0.6473]], "relaxed_in": "r²SCAN", "starting_structure": "a calculated one from the Alexandria database"}, "ground_state": {"method": "r²SCAN", "program": "dft", "energy_above_hull_meV_per_atom": 54, "magnetic_order": "antiferromagnetic", "kind_of_order_is_decided_in_this_method": false}, "notes_on_the_results": {"notes": ["The spectrum isn't settled, since in the runs for the forces the crystal didn't keep the energy or the gap with which it relaxed.", "The remaining notes are on the crystal's structure and ground state.", "The magnetic order is undecided, since the states that were compared may fill their orbitals differently.", "Without a U, the gap in r²SCAN of a compound with moments on an open d shell can be several times too narrow.", "The ground state leaves out spin–orbit coupling, which is strong on Ru, and can change or remove the moments, and with them the order and any gap."]}, "run_times": {"this_calculation": ["r²SCAN single point (18 atoms, 256 k-points, spin-polarised): 54 s on 16 vCPUs (AMD EPYC)."]}}